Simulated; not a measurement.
{"formula": "Pr2(C2O4)(HPO3)2·4H2O", "space_group": "P-1", "property": "Bader charges", "method": {"name": "r²SCAN, with Bader's analysis of the density", "program": "our DFT code", "known_error": "In our tests on ten compounds of lanthanides with 4f in the core, our DFT code's charge on the lanthanide was 0.03 to 0.08 e higher than VASP's, and no other element's differed by more."}, "notes": ["Sites are numbered by element in the order of the structure's list, and are given only where an element's atoms differ by 0.05 e or more.", "A Bader charge is not an oxidation state: in a salt it's usually smaller, and in an alloy it also counts how the atoms share the space.", "Our own script averages the atoms' charges, and gives any maximum of the density on a bond between two like atoms of a non-metal or metalloid to those atoms.", "The remaining notes are on the crystal's structure and ground state.", "Pr is calculated as trivalent, with its 4f electrons held in the core, so their moment and levels are left out. Its PAW file is pslibrary's, regenerated with an added f projector that was set by agreement with VASP.", "Pr's filled 4f level can really lie above the anions' bands, and narrow the gap greatly.", "The gap in r²SCAN is usually too narrow, unless a real 4f level lies inside it."], "structure": {"cell": {"a": 6.701, "b": 7.092, "c": 7.646, "alpha": 109.89, "beta": 94.69, "gamma": 90.03}, "sites": [["Pr", "2i", 0.1325, 0.2251, 0.4363], ["H", "2i", 0.1765, 0.5188, 0.8357], ["H", "2i", 0.2885, 0.3344, 0.8706], ["H", "2i", 0.3849, 0.7144, 0.3036], ["H", "2i", 0.4413, 0.8382, 0.0603], ["H", "2i", 0.4709, 0.2383, 0.1308], ["C", "2i", 0.068, 0.9122, 0.0011], ["P", "2i", 0.3271, 0.7475, 0.483], ["O", "2i", 0.0605, 0.7621, 0.8541], ["O", "2i", 0.176, 0.9332, 0.1482], ["O", "2i", 0.1814, 0.5753, 0.4705], ["O", "2i", 0.2017, 0.9378, 0.5386], ["O", "2i", 0.2067, 0.3775, 0.7791], ["O", "2i", 0.4417, 0.2234, 1.0001], ["O", "2i", 0.4837, 0.2369, 0.3894]], "relaxed_in": "r²SCAN", "starting_structure": "a measured one from the Crystallography Open Database"}, "values": {"mean_charges_e": {"Pr": 2.37, "H": 0.39, "C": 1.76, "P": 3.67, "O": -1.39}, "charges_of_unlike_sites_e": {"H1": 0.64, "H2": 0.66, "H3": -0.58, "H4": 0.61, "H5": 0.62, "O1": -1.28, "O2": -1.28, "O3": -1.55, "O4": -1.55, "O5": -1.29, "O6": -1.23, "O7": -1.55}, "mean_basin_volumes_Å3": {"Pr": 16.7, "H": 3.7, "C": 5.1, "P": 3.7, "O": 17.5}}, "ground_state": {"method": "r²SCAN", "program": "our DFT code", "energy_above_hull_meV_per_atom": 118, "magnetic_order_without_4f_moments": "none"}, "notes_on_the_results": {"notes": ["The basins leave out 2% of the cell, where the density is under 0.001 electrons per bohr³."]}, "run_times": {"this_property": ["Our DFT code, r²SCAN single point with Bader charges (30 atoms, 120 k-points): 21 s on 16 vCPUs (AMD EPYC)."]}}